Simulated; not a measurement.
{"formula": "Cu2MnIn", "space_group": "Fm-3m", "property": "relaxed structure and ground state", "method": {"name": "HSEsol", "program": "dft", "in_general": "The crystal is relaxed with density functional theory in a plane-wave PAW code, using HSEsol, a hybrid of PBEsol with a quarter of exact exchange at short range, with spin. DFT starts from a learned potential's guess (PET-MAD or PET-OMat) where that lies near the starting structure, and from the starting structure too where the guess goes far. A few collinear magnetic orders are tried wherever a moment survives, and the relaxation keeps the starting symmetry unless such an order lowers it. All this is at 0 K, for perfectly ordered crystals, without zero-point energy, spin–orbit coupling, a Hubbard U or long-range dispersion forces. Here r²SCAN relaxes each crystal first and searches its magnetic orders. HSEsol then relaxes it again on a coarser k-mesh, and its energy is corrected to the usual mesh by the change that r²SCAN shows between the two. In HSE06, where we tested it, that leaves an error of about 2 meV per atom in an insulator, and up to 20 in a metal. Where both functionals give a crystal no moments and a gap of over 0.15 eV, and r²SCAN shows that the coarser mesh displaces its structure, that is corrected in the same way.", "caveats": ["In a magnetic alloy or element, HSEsol has several states of the d orbitals, and one of lower symmetry may lie below this one. In our tests in HSE06 one did in four of eight such metals, by 0.04 to 0.21 eV per atom. Opposed spins can themselves lower the symmetry and reach such a state, so the difference between the two orders may be off by as much.", "HSEsol keeps HSE06's screening length, which HSE06's authors chose partly by its agreement with 13 solids' measured band gaps."]}, "notes": ["In a magnetic alloy or element, HSEsol has several states of the d orbitals, and one of lower symmetry may lie below this one. In our tests in HSE06 one did in four of eight such metals, by 0.04 to 0.21 eV per atom. Opposed spins can themselves lower the symmetry and reach such a state, so the difference between the two orders may be off by as much.", "HSEsol began from r²SCAN's result, and ran on a coarser k-mesh. Its energy is corrected to the usual mesh by the change that r²SCAN shows between the two, which in a metal leaves it uncertain by 5 to 20 meV per atom."], "values": {"volume_Å3_per_atom": 14.82, "density_g_per_cm3": 8.32, "formation_energy_eV_per_atom": -0.129, "band_gap_eV": 0.0, "magnetic_order": "ferromagnetic", "net_spin_moment_μB_per_formula_unit": 4.39, "largest_atomic_spin_moment_μB": 4.27}, "structure": {"cell": {"a": 6.189}, "sites": [["Cu", "8c", 0.25, 0.25, 0.25], ["Mn", "4a", 0, 0, 0], ["In", "4b", 0.5, 0.5, 0.5]], "relaxed_in": "HSEsol", "starting_structure": "a measured one from the Crystallography Open Database", "before_relaxation": {"space_group": "Fm-3m", "cell": {"a": 6.187}, "sites": [["Cu", "8c", 0.25, 0.25, 0.25], ["Mn", "4a", 0, 0, 0], ["In", "4b", 0.5, 0.5, 0.5]]}}, "measured": ["Measured at an unlisted temperature: a = 6.187 Å (Physica Status Solidi, Sectio A: Applied Research 3, 959, 1970; COD 1524976). The relaxed volume is 0.1% larger."], "notes_on_the_results": {"notes": ["Relaxed Cu₂MnIn: space group Fm-3m, 4 atoms in the primitive cell, 14.82 Å³ per atom, 8.32 g/cm³", "Neighbours: Cu has 4 In at 2.68 Å, 4 Mn at 2.68 Å and 6 Cu at 3.09 Å. Mn has 8 Cu at 2.68 Å and 6 In at 3.09 Å. In has 8 Cu at 2.68 Å and 6 Mn at 3.09 Å.", "Formation energy: −0.129 eV per atom, from fcc Cu (space group Fm-3m), antiferromagnetic δ-Mn (space group Im-3m, not its usual form) and tetragonal In (space group I4/mmm).", "Magnetism: ferromagnetic, with a net moment of 4.39 μB per formula unit (μ₀M = 0.864 T). The moments within atomic spheres, whose radii are about 0.4 of each atom's shortest bond and so grow with it, are Mn 4.27, In −0.04 μB. r²SCAN searched the magnetic orders from five collinear starts, and its best with opposed spins was then relaxed in HSEsol too. In HSEsol that lies 39 meV per Mn above parallel spins, give or take 80 on these k-meshes, which is too little to rank them. In r²SCAN itself, the best order with opposed spins lies 54 meV per Mn above parallel spins.", "r²SCAN had relaxed the crystal to 14.69 Å³ per atom.", "Band gap (HSEsol): none, so it is a metal."]}, "run_times": {"this_calculation": ["r²SCAN single point, 11 runs (spin-polarised): from 4 s (4 atoms, 432 k-points) to 23 s (8 atoms, 720 k-points) on 4 vCPUs (AMD EPYC), summing to 2.1 min.", "r²SCAN relaxation (4 atoms, 9×9×9 k-mesh, spin-polarised, 5 steps): 9 s on 4 vCPUs (AMD EPYC).", "r²SCAN relaxation, 2 runs (spin-polarised): 7 s (4 atoms, 15×15×15 k-mesh, 2 steps) and 8 s (8 atoms, 360 k-points, 5 steps) on 16 vCPUs (Intel Xeon).", "HSEsol single point, 4 runs (spin-polarised): from 41 s (4 atoms, 432 k-points) to 2.1 min (8 atoms, 216 k-points) on 16 vCPUs, summing to 5.8 min.", "HSEsol relaxation, 2 runs (spin-polarised, 3 steps): 2.5 min (4 atoms, 432 k-points) and 6.6 min (8 atoms, 216 k-points) on 16 vCPUs (Intel Xeon).", "Together these used 4.2 vCPU-hours."]}}